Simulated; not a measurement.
{"material": "amorphous In₃₉Zn₃₂Sn₂₉ oxide", "family": "amorphous oxide semiconductors", "design": {"base": "Zn", "second": "Sn", "second_percent": 29, "third": "In", "third_percent": 39, "fourth": null, "fourth_percent": 0}, "nominal_atomic_percent": {"In": 15.69, "O": 59.76, "Sn": 11.67, "Zn": 12.88}, "method": "The learned potential PET-MAD-S 1.6 cooled 6 melts of about 102 atoms (starting temperature 3100 to 4000 K) at 69 to 230 K/ps, with its pressure corrected to DFT's, to 45% of their starting temperature, and then to 300 K in a few ps. r²SCAN+rVV10 then relaxed each glass's atoms and volume at 0 K. Springs kept the hot anions from pairing. So fast a quench leaves more disorder than a real glass has, and the composition may really crystallise or unmix. VASP then calculated the cells in r²SCAN+rVV10 at one k-point, without spin. A cell counts as relaxed if no force is over 0.15 eV/Å. A learned potential proposes how the ions follow a strain or a field, and directions in which it slides are pinned. That can leave one cell's modulus a fifth too high. The moduli are Voigt's averages, an upper bound. Neighbours are counted within 1.32 times the cation's usual distance to its three nearest anions, and their means are over the cations. The mean bond length averages each kind of bond's median. The formation energy is from the elements' crystals and molecules, whose runs had their own cutoff and k-meshes, with no correction. The electrons' responses are plain r²SCAN's. ε∞ is from our DFT code, by perturbation theory on a 3×3×3 mesh, with the cells as VASP had relaxed them. The ions' part of κ is VASP's, with Born charges from a finite field at one k-point. The spectrum is VASP's, of independent electrons on a 3×3×3 mesh, with the empty bands raised by HSE06's shift. Tauc's line is fitted where α is 30,000 to 200,000 per cm, and no gap is given where it ends well below the cells' lowest transitions. The index is at 633 nm, from our DFT code's ε∞, with that spectrum's dispersion.", "check_against_measurements": {"summary": "Against measurements on dense films and bulk glasses of oxides and oxynitrides, this method's mean error, and its root-mean-square error in a change, were: density 1% low and 5% (45 cases); Young's modulus 18% low and 21% (29 cases); index 1% high and 3% (34 cases); dielectric constant κ 3% low and 37% (76 cases); Tauc gap 13% low and 23% (31 cases, and 1 with no value). Over amorphous materials of all sorts, they were 1% high and 2% for 50 bond lengths, and 1% high and 13% for 53 coordination numbers. No formation energy or thermal conductivity was compared. Those cases had ε∞ from VASP's finite field at one k-point, so the index and κ with our DFT code's ε∞ haven't been compared with measurements.", "properties": {"density": {"bar": "met", "least_change_taken_as_resolved": "12%"}, "Young's modulus": {"bar": "missed, with an error in a change of 21% (23% among films), against a bar of 11% and 64% for predicting no change", "least_change_taken_as_resolved": "26%"}, "refractive index": {"bar": "missed, with an error in a change of 4.1% among films, against a bar of 3.5% and 19% for predicting no change", "least_change_taken_as_resolved": "7%"}, "dielectric constant κ": {"bar": "missed, with an error in a change of 37% (45% among films), against a bar of 15% and 90% for predicting no change", "least_change_taken_as_resolved": "57%"}, "mean bond length": {"bar": "missed, with an error in a change of 2.7% among films, against a bar of 2% and 22% for predicting no change", "least_change_taken_as_resolved": "4%"}, "mean coordination number": {"bar": "missed, with an error in a change of 13% (15% among films), against a bar of 10% and 69% for predicting no change", "least_change_taken_as_resolved": "17%"}}}, "density_g_per_cm3": {"mean": 6.46, "standard_error": 0.097, "cells": 6}, "youngs_modulus_gpa": {"mean": 107.514, "standard_error": 9.293, "cells": 5}, "refractive_index": {"mean": 2.149, "standard_error": 0.021, "cells": 4}, "static_dielectric_constant": {"mean": 16.001, "standard_error": 1.267, "cells": 4}, "mean_coordination": {"mean": 5.31, "standard_error": 0.06, "cells": 6}, "mean_bond_length_angstrom": {"mean": 2.087, "standard_error": 0.005, "cells": 6}, "formation_energy_ev_per_atom": {"mean": -1.713, "standard_error": 0.01, "cells": 6}, "reuss_lower_bound_on_youngs_modulus_gpa": 98.081, "neighbours": {"In": {"O": {"number": 5.667, "median_distance_angstrom": 2.157}}, "O": {"In": {"number": 1.495, "median_distance_angstrom": 2.157}, "Sn": {"number": 1.129, "median_distance_angstrom": 2.069}, "Zn": {"number": 0.951, "median_distance_angstrom": 2.001}}, "Sn": {"O": {"number": 5.789, "median_distance_angstrom": 2.069}}, "Zn": {"O": {"number": 4.436, "median_distance_angstrom": 2.001}}}, "notes_on_the_results": {"remarks": ["1 of the 6 melts showed Bragg peaks at first, and ended amorphous only when cooled again, faster.", "Cell 4 gave no elastic constants. They came out unstable, which this method's noise can cause.", "HSE06's highest filled and lowest empty levels at Γ, which may be a defect's, lie 2.44, 2.26, 2.05, 2.09 eV apart in the cells. It puts the six levels on each side of the gap 1.15 eV further apart, on average, than r²SCAN does.", "No Tauc gap is given, since the fitted line ends below the cells' lowest transitions.", "The cells' own indices are 2.086, 2.159, 2.178, 2.174, and those cells' mean density is 6.364 g/cm³."]}, "run_times": ["r²SCAN response to a field in our DFT code, 4 runs (99 to 102 atoms): 27 to 36 s each on one H100."]}